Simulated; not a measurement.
{"formula": "YbCo3", "space_group": "R-3m", "property": "electric field gradients and quadrupole couplings", "method": {"name": "r²SCAN", "program": "dft", "known_error": "In our tests on 74 crystals, none a known magnet or with a U, 83 quadrupole couplings lay typically 10% from the measured ones, but small ones can be far off, and in four salts with nearly degenerate d orbitals Fe's Mössbauer splittings were mostly 1.6 to 3 times too large."}, "notes": ["The gradients are for atoms at rest. Vzz is the tensor's principal value of largest size. A coupling is the size of eQVzz/h, for the isotope's tabulated quadrupole moment Q (Stone, IAEA, INDC(NDS)-0833, 2021). A site's number counts its element's sites in the structure's order.", "Spin–orbit coupling is left out, which can move the gradients at and beside Yb. In our tests it moved some heavy elements' by next to nothing, and Bi's in Bi₂Se₃ by over half.", "The gradients are those of the magnetic state, whose order, uneven filling of the orbitals or slight distortion can give a site a gradient or an asymmetry that the structure's symmetry forbids. Where it makes a site's atoms differ, the largest is given. An NQR line leaves out the hyperfine field of that order, which would split it.", "The remaining notes are on the crystal's structure and ground state.", "r²SCAN binds trivalent Yb too weakly, by about 0.6 eV for each Yb atom beyond its usual error, and divalent YbCl₂ by 0.4, in our tests against measurement. It also puts Yb's filled 4f levels too high, which narrows the gap of a compound of divalent Yb or closes it.", "r²SCAN can give a metal moments that are too large, or that the real one lacks, and can choose the wrong order."], "caution": "Some of these results are doubtful; see the notes after them.", "structure": {"cell": {"a": 5.043, "c": 23.395}, "sites": [["Yb", "3a", 0, 0, 0], ["Yb", "6c", 0, 0, 0.1425], ["Co", "3b", 0, 0, 0.5], ["Co", "6c", 0, 0, 0.3318], ["Co", "18h", 0.1679, 0.8321, 0.252]], "relaxed_in": "r²SCAN", "starting_structure": "a calculated one from the Materials Project"}, "values": {"sites": {"Yb1": {"Vzz_1e21_V_per_m2": null}, "Yb2": {"Vzz_1e21_V_per_m2": null}, "Co1": {"Vzz_1e21_V_per_m2": -0.07, "asymmetry": 0.0, "Vzz_axis": "along c", "isotope": "59Co", "quadrupole_coupling_size_MHz": 0.682, "highest_NQR_line_MHz": 0.146}, "Co2": {"Vzz_1e21_V_per_m2": -2.54, "asymmetry": 0.0, "Vzz_axis": "along c", "isotope": "59Co", "quadrupole_coupling_size_MHz": 25.7, "highest_NQR_line_MHz": 5.52}, "Co3": {"Vzz_1e21_V_per_m2": -3.96, "asymmetry": 0.82, "Vzz_axis": "at right angles to c", "isotope": "59Co", "quadrupole_coupling_size_MHz": 40.2, "highest_NQR_line_MHz": 8.0}}}, "ground_state": {"method": "r²SCAN", "program": "dft", "energy_above_hull_meV_per_atom": 0, "magnetic_order": "ferromagnetic"}, "notes_on_the_results": {"notes": ["In 10²¹ V/m², Vzz comes out as +9.52 (asymmetry 0.00) at Yb1 and +1.35 (asymmetry 0.00) at Yb2. That isn't given as a value, since the f shell may be partly filled, and this calculation can't be relied on for which of its orbitals are filled.", "By Löwdin's projections, Co1's d orbitals hold 7.74 electrons, and dxy + dx²−y² − (dxz + dyz)/2 − dz² is +0.18, with z along the axis of Vzz; Co2's d orbitals hold 7.73 electrons, and dxy + dx²−y² − (dxz + dyz)/2 − dz² is +0.12, with z along the axis of Vzz; Co3's d orbitals hold 7.76 electrons, and dxy + dx²−y² − (dxz + dyz)/2 − dz² is +0.06, with z along the axis of Vzz. These counts move charge from anions to cations, so they compare only between sites with like neighbours, and to about 0.03 electron. A positive imbalance makes Vzz more positive, but uneven p orbitals, which aren't counted, often outweigh it.", "Where the asymmetry is near 1, Vzz's sign and axis say little.", "The remaining notes are on the crystal's structure and ground state.", "Spin–orbit coupling takes the ground state's density of states at the Fermi level from 1.02 to 1.45 per eV per atom. So large a change may come from a sharp peak, and is then unreliable."]}, "run_times": {"this_property": ["r²SCAN single point with electric field gradients (12 atoms, 1,323 k-points, spin-polarised): 7.6 min on 32 vCPUs (AMD EPYC).", "r²SCAN single point with electric field gradients (12 atoms, 500 k-points, spin-polarised): 87 s on 16 vCPUs (AMD EPYC).", "r²SCAN single point (12 atoms, 500 k-points, spin-polarised): 1.7 min on 16 vCPUs (AMD EPYC).", "Together these used 4.9 vCPU-hours."]}}